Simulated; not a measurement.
{"formula": "C4H10Bi", "space_group": "P2_1/c", "property": "orbital make-up of the electronic states", "method": {"name": "r²SCAN+rVV10, with Löwdin's projections of the states", "program": "our DFT code", "known_error": "In our tests on 61 crystals, our DFT code and VASP agreed within 0.05 eV on a centre and 1 point on a share nine times in ten, but another choice of orbitals often changes a share by 10 to 60% of itself, and typically moves a centre by 0.1 eV, or by 0.3 for an early metal's d and 0.7 for a metal's p."}, "notes": ["Our DFT code projects the states on free atoms' orbitals, made orthogonal by Löwdin's method, and our own script averages over energy, so counts and shares are approximate.", "A shell's centre is the mean energy of the middle 80% of its filled states, over all its element's atoms, and its marks are the means around their 10% and 90% points. Its count includes its share of the bonds, so a formally empty shell has one too.", "Energies are from the valence-band top, and states are counted down to −12 eV, or −17 for C 2p, Bi 6s and Bi 6p. A shell may have gaps between its marks, so its centre is a mean and needn't be a level. Weight in a distant band can pull a mark far out, and the centre too.", "The shares of the highest filled and the lowest empty state are means over any states that are degenerate with them. Those within 0.3 eV can differ, since a flatter band nearby can outweigh that state.", "The rest of the states lies in shells that aren't named, such as most elements' outer s, or in no orbital, as between the atoms.", "These states are calculated without spin–orbit coupling, which would split Bi 6p.", "The remaining notes are on the crystal's structure and ground state.", "Without spin–orbit coupling, the gap in r²SCAN+rVV10 of a compound of Pb, Bi or Po can be far wider than the real one, as it is in PbTe and Bi₂Te₃.", "With spin–orbit coupling a gap in r²SCAN+rVV10 is usually too narrow, so it needn't be nearer the real one than the gap without."], "values": {"filled_shells": {"C 2p": {"electrons_per_atom": 3.4, "centre_eV": -5.06, "lower_mark_eV": -8.7, "upper_mark_eV": -2.0}, "Bi 6s": {"electrons_per_atom": 1.8, "centre_eV": -9.45, "lower_mark_eV": -12.0, "upper_mark_eV": -4.7}, "Bi 6p": {"electrons_per_atom": 2.8, "centre_eV": -1.49, "lower_mark_eV": -6.5, "upper_mark_eV": -0.3}, "H 1s": {"electrons_per_atom": 0.7, "centre_eV": -5.88, "lower_mark_eV": -11.1, "upper_mark_eV": -3.1}}, "shares_within_0.3_eV_of_the_valence_band_top_percent": {"Bi 6p": 74, "C 2p": 13, "Bi 6s": 8, "H 1s": 4, "the rest": 2}, "shares_within_0.3_eV_of_the_conduction_band_bottom_percent": {"Bi 6p": 66, "C 2p": 12, "H 1s": 5, "Bi 6s": 2, "the rest": 15}, "shares_of_the_highest_filled_state_percent": {"Bi 6p": 72, "C 2p": 15, "Bi 6s": 9, "H 1s": 3, "the rest": 1}, "shares_of_the_lowest_empty_state_percent": {"Bi 6p": 69, "C 2p": 14, "H 1s": 4, "Bi 6s": 1, "the rest": 13}}, "structure": {"cell": {"a": 9.316, "b": 7.007, "c": 9.564, "beta": 113.25}, "sites": [["C", "4e", 0.1294, 0.1148, 0.3689], ["C", "4e", 0.1646, 0.6192, 0.4985], ["C", "4e", 0.223, 0.1039, 0.5392], ["C", "4e", 0.3022, 0.672, 0.4592], ["Bi", "4e", 0.4423, 0.5838, 0.1135], ["H", "4e", 0.0193, 0.1924, 0.3415], ["H", "4e", 0.0811, 0.7365, 0.476], ["H", "4e", 0.0984, 0.5265, 0.8175], ["H", "4e", 0.1003, 0.4972, 0.4318], ["H", "4e", 0.1549, 0.0428, 0.5988], ["H", "4e", 0.1938, 0.1881, 0.3109], ["H", "4e", 0.2023, 0.5802, 0.6185], ["H", "4e", 0.264, 0.2439, 0.5886], ["H", "4e", 0.2654, 0.7175, 0.3409], ["H", "4e", 0.3834, 0.5529, 0.4781]], "relaxed_in": "r²SCAN+rVV10", "starting_structure": "a measured one from the Crystallography Open Database"}, "ground_state": {"method": "r²SCAN+rVV10", "program": "our DFT code", "energy_above_hull_meV_per_atom": 133, "magnetic_order": "none"}, "notes_on_the_results": {"notes": ["The remaining notes are on the crystal's structure and ground state.", "Its volume ends 8% smaller than in the measured structure from which it began. The calculation leaves out thermal and zero-point expansion."]}, "run_times": {"this_property": ["Our DFT code, r²SCAN+rVV10 single point with density of states (60 atoms, 36 k-points, 392-point k-mesh for the density of states): 81 s on 16 vCPUs (AMD EPYC)."]}}